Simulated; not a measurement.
{"material": "amorphous Al₄₆Zr₃₈Hf₁₆ oxide", "nominal_atomic_percent": {"Al": 16.61, "Hf": 5.78, "O": 63.9, "Zr": 13.72}, "how_its_cells_were_made": "The learned potential PET-MAD-S 1.6 cooled 6 melts of about 99 atoms (starting temperature 3300 to 4300 K) at 73 to 94 K/ps, with its pressure corrected to DFT's, to 45% of their starting temperature, and then to 300 K in a few ps. VASP, in r²SCAN+rVV10 without spin, then relaxed each glass's atoms and volume at 0 K. Springs kept the hot anions from pairing. So fast a quench leaves more disorder than a real glass has, and the composition may really crystallise or unmix.", "cell": "Number 6 of 6. One cell's values scatter about the glass's.", "atoms_in_the_cell": {"Al": 16, "Hf": 6, "O": 62, "Zr": 13}, "structure": {"method": "A learned potential's quench, last relaxed in r²SCAN+rVV10 by our DFT code.", "cubic_cell_side_angstrom": 10.327, "positions_angstrom": {"Al": [[6.08, 9.02, 1.06], [4.28, 0.56, 5.89], [2.94, 5.15, 2.08], [8.37, 7.67, 2.05], [7.97, 7.81, 8.17], [6.42, 2.32, 7.5], [8.88, 4.82, 8.51], [4.51, 8.31, 3.67], [7.95, 0.47, 9.57], [0.25, 1.94, 8.17], [1.46, 2.43, 2.02], [9.77, 2.53, 0.21], [8.36, 0.85, 6.32], [6.33, 2.69, 0.59], [0.89, 4.93, 4.2], [5.87, 5.83, 1.16]], "Hf": [[0.17, 9.27, 9.87], [7.84, 7.89, 5.34], [4.09, 2.57, 3.18], [4.63, 10.01, 8.82], [0.99, 7.97, 3.88], [1.41, 10.32, 6.29]], "O": [[4.62, 8.07, 8.31], [3.76, 3.6, 1.35], [7.7, 1.05, 7.95], [5.45, 2.8, 9.38], [1.98, 2.27, 7.97], [3.79, 6.95, 4.62], [5.12, 1.44, 4.54], [7.94, 1.96, 0.33], [2.78, 8.58, 2.96], [9.3, 8.33, 3.5], [3.47, 4.36, 8.37], [9.67, 3.98, 4.19], [7.43, 2.25, 5.85], [4.59, 5.91, 2.41], [5.13, 9.58, 2.49], [1.39, 2.73, 0.3], [2.7, 1.26, 2.48], [0.77, 9.6, 8.01], [6.9, 8.48, 6.93], [9.72, 3.26, 8.87], [7.4, 3.87, 7.86], [7.55, 6.17, 8.7], [8.1, 1.71, 3.24], [2.36, 6.88, 7.86], [8.52, 9.07, 9.29], [5.0, 5.84, 9.96], [6.77, 4.32, 1.15], [10.07, 1.28, 6.59], [3.43, 0.77, 10.02], [7.28, 5.93, 5.73], [4.86, 6.06, 6.64], [7.96, 10.06, 4.97], [1.96, 8.41, 10.3], [5.68, 1.9, 2.06], [9.73, 7.79, 0.86], [0.58, 10.12, 4.35], [6.26, 7.59, 4.01], [9.56, 4.2, 0.82], [5.23, 0.96, 7.34], [0.12, 6.45, 4.89], [4.09, 4.06, 4.51], [3.25, 9.88, 7.15], [1.93, 3.79, 3.06], [9.93, 0.93, 9.62], [7.75, 9.6, 2.01], [4.37, 8.62, 0.37], [1.76, 4.79, 5.82], [6.93, 4.29, 3.88], [1.44, 6.14, 2.81], [2.26, 5.65, 0.49], [4.55, 9.32, 5.14], [6.78, 7.37, 1.22], [5.23, 3.51, 6.76], [9.58, 4.87, 6.86], [8.84, 5.94, 2.34], [10.23, 6.02, 9.06], [6.3, 10.18, 10.02], [1.69, 8.28, 5.76], [9.28, 7.69, 6.9], [10.08, 2.08, 2.06], [2.8, 1.58, 5.58], [0.69, 10.03, 1.49]], "Zr": [[5.43, 5.65, 4.63], [0.18, 5.96, 0.79], [6.54, 0.54, 3.5], [8.17, 4.12, 5.63], [3.69, 7.82, 6.48], [9.52, 0.21, 2.93], [3.21, 2.89, 9.73], [8.42, 3.88, 2.52], [0.57, 6.43, 6.94], [2.86, 9.78, 1.37], [3.14, 3.5, 6.48], [3.32, 7.02, 9.63], [5.69, 5.03, 8.17]]}}, "density": {"method": "The volume that VASP's r²SCAN+rVV10 gave after the learned potential's quench.", "known_error": "It was 4% from the measured density (root mean square) in 45 oxide glasses and dense films.", "g_per_cm3": 5.55}, "thermal_conductivity": {"method": "Calculated by the harmonic theory of Allen and Feldman, in r²SCAN+rVV10 without spin, by our plane-wave PAW DFT code. That relaxed the cell's atoms again at its volume, to 0.003 eV/Å, and found its force constants by perturbation theory, at 500 eV and Γ. They were interpolated to 4×4×4 wavevectors, with the long-ranged forces of the Born charges. A mode's diffusivity sums its couplings to the others by the heat flux, and we gave that sum's delta function a Gaussian's standard deviation of 1.4 meV, which is four spacings of the lower half of the modes. The modes have Bose–Einstein statistics, and the structure is frozen at every temperature. Anharmonicity, the long free paths of sound waves, any electrons' heat and a film's interfaces are left out.", "known_error": "It usually reads low, and it failed its check on films. For about 55 bulk oxide glasses at room temperature, it gave a median 0.8 of the measured value, and 0.65 to 1.1 for eight in ten. About a quarter of those were measured as diffusivities, which we multiplied by our own heat capacities. For 19 oxide and nitride films the median was 0.8 too, but that range was 0.5 to 1.6, and it predicted the changes between one laboratory's films no better than assuming none. In–Zn and In–Ga–Zn oxides read 0.45 to 0.75, and no oxide of Hf or Zr could be checked. Other temperatures are nearly unchecked, and the cold values can be much lower still, as Si₃N₄'s was at 100 K.", "at_300_k_w_per_m_k": 1.01, "along_x_y_and_z_at_300_k_w_per_m_k": [1.01, 1.03, 0.997], "by_temperature_w_per_m_k": {"100 K": 0.415, "150 K": 0.629, "200 K": 0.797, "250 K": 0.921, "300 K": 1.01, "400 K": 1.13, "500 K": 1.19, "600 K": 1.23}}, "dielectric_response": {"method": "Perturbation theory in r²SCAN+rVV10 by our DFT code, on a shifted 2×2×2 mesh, with the ions' part from the harmonic modes at Γ. One soft mode can dominate that part in a cell.", "known_error": "These weren't themselves checked against measurements. In 356 oxide cells both constants were a median 2% above those of a method in VASP, whose static constant erred by about 25% against measured oxides. That one was 1.6 to 1.8 times too high for five of nine films with much La or Zr, and only 0.4 to 0.6 of the four highest measured constants, those of Nb₂O₅, SrTa₂O₆, LaLuO₃ and a bismuth borate.", "electronic_dielectric_constant": 3.99, "static_dielectric_constant": 16.0, "mean_born_charges_e": {"Al": 2.98, "Hf": 4.86, "O": -2.29, "Zr": 4.99}}, "run_times": ["r²SCAN+rVV10 relaxation, perturbation theory with a field and Allen–Feldman sums in our DFT code (97 atoms): 447 s on 16 vCPUs (AMD EPYC)."]}